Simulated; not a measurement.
{"formula": "Li3Ni2Co2O8", "space_group": "P-1", "property": "band gap", "method": {"name": "HSE06, without phonons or spin–orbit coupling", "program": "dft", "known_error": "In our tests on 44 magnetic insulators of 3d metals, HSE06 missed the measured gap, mostly an edge of absorption, by 0.7 eV on average, and was usually too wide."}, "notes": ["The least direct gap is taken within one spin.", "HSE06's band edges were sought on its k-mesh, at points where the ground state's bands lie at or near their edges, and where its own levels pointed to a narrower gap. So a place that symmetry doesn't fix is usually taken from those bands, and is only rough.", "HSE06 can hold up moments and open a false gap in a compound that is really a metal, as many with one d electron or a mixed valence are.", "Coordinates of k are in the reciprocal axes of the conventional cell.", "The remaining notes are on the crystal's structure and ground state.", "r²SCAN+U can choose the wrong magnetic order, or give one to a crystal that really has none."], "caution": "The crystal's structure or ground state is in some doubt; see the notes after the results.", "values": {"band_gap_eV": 0.13, "gap_type": "indirect", "valence_top_at": "Γ", "conduction_bottom_at": "near k = (0.25, 0.55, 0.05)", "least_direct_gap_eV": 0.46, "least_direct_gap_at": "zone-boundary point k = (0.5, 0.5, 0)", "sizes_of_the_largest_moments_within_atomic_spheres_μB": {"Ni": 1.24, "Co": 0.97, "O": 0.14}}, "structure": {"cell": {"a": 5.616, "b": 5.762, "c": 5.728, "alpha": 60.01, "beta": 60.45, "gamma": 61.28}, "sites": [["Li", "1a", 0, 0, 0], ["Li", "1e", 0.5, 0.5, 0], ["Li", "1f", 0.5, 0, 0.5], ["Ni", "1b", 0, 0, 0.5], ["Ni", "1c", 0, 0.5, 0], ["Co", "1g", 0, 0.5, 0.5], ["Co", "1h", 0.5, 0.5, 0.5], ["O", "2i", 0.2063, 0.2916, 0.2605], ["O", "2i", 0.2493, 0.714, 0.2872], ["O", "2i", 0.2493, 0.2693, 0.7204], ["O", "2i", 0.259, 0.7154, 0.74]], "relaxed_in": "r²SCAN+U (U = 2.4 eV on Ni and 2.3 eV on Co)", "starting_structure": "a calculated one from the Materials Project"}, "ground_state": {"method": "r²SCAN+U", "program": "dft", "energy_above_hull_meV_per_atom": 63, "band_gap_eV": 0.48, "magnetic_order": "ferrimagnetic"}, "notes_on_the_results": {"notes": ["Both edges belong to the majority spin.", "The remaining notes are on the crystal's structure and ground state.", "Another structure of this formula, one from the Materials Project in space group P-1 too, with much the same sites but 4% smaller in volume, lies 18 meV per atom below the crystal."]}, "run_times": {"this_property": ["HSE06 single point with band energies, 3 runs (15 atoms, 60 k-points, spin-polarised): from 69 s to 2.7 min (both of those: bands at 8 k-points) on 16 vCPUs (Intel Xeon), summing to 5.3 min.", "PBEsol+U single point, 6 runs (15 atoms, 3×3×3 k-mesh, spin-polarised): 7 to 14 s each on 4 vCPUs (Intel Xeon), summing to 69 s.", "PBEsol+U search for the lowest filling of the orbitals (15 atoms, 3×3×3 k-mesh, spin-polarised, light settings): 2.7 min on 4 vCPUs (Intel Xeon).", "Together these used 1.7 vCPU-hours."]}}